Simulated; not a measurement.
{"formula": "Rb2PtCl2F4", "space_group": "I4/mmm", "property": "spin–orbit splittings at the band edges", "method": {"name": "r²SCAN with spin–orbit coupling", "program": "dft", "known_error": "In our tests on 11 semiconductors with no atom heavier than tellurium, r²SCAN's split-off energies were typically 5% under the measured ones (in Carrier and Wei, arXiv:cond-mat/0403409), while its gaps are usually too narrow, and its spin splittings have had only one test against measurement (Sakano et al., arXiv:1205.3005)."}, "notes": ["The bands, and so the gap, were made self-consistent with spin–orbit coupling, with no atom moved.", "The crystal has an inversion, which with time reversal keeps every level twofold, so no band's spins are split.", "Coordinates of k are in the reciprocal axes of the conventional cell.", "The remaining notes are on the crystal's structure and ground state.", "In our tests on compounds of Rh, Ir, Pd, Pt or Au with oxygen or a halogen, the gap in r²SCAN was typically 30 to 50% narrower than HSE06's, which may itself be too wide.", "With spin–orbit coupling a gap in r²SCAN is usually too narrow, so it needn't be nearer the real one than the gap without."], "caution": "Some of these results are doubtful; see the notes after them.", "structure": {"cell": {"a": 6.714, "c": 8.211}, "sites": [["Rb", "4d", 0, 0.5, 0.25], ["Pt", "2a", 0, 0, 0], ["Cl", "4e", 0, 0, 0.2814], ["F", "8h", 0.206, 0.206, 0]], "relaxed_in": "r²SCAN", "starting_structure": "a calculated one, made by putting other elements into a structure from the Materials Project or the Crystallography Open Database and relaxing it with the learned potential PET-OMat"}, "values": {"r²SCAN_gap_without_the_coupling_eV": 2.26, "r²SCAN_gap_with_the_coupling_eV": 2.06, "valence_top_at": "zone-boundary point k = (0, 0, 1)", "conduction_bottom_at": "zone-boundary point k = (0, 0, 1)", "valence_spin_splitting_meV": 0, "valence_spin_splitting_coefficient_α_eV_Å": 0, "conduction_spin_splitting_meV": 0, "conduction_spin_splitting_coefficient_α_eV_Å": 0}, "ground_state": {"method": "r²SCAN", "program": "dft", "energy_above_hull_meV_per_atom": 27, "magnetic_order": "none"}, "notes_on_the_results": {"notes": ["Without the coupling, the valence edge at the zone-boundary point k = (0, 0, 1) has three levels within 377 meV. With it, the second pair of levels there lies 483 meV lower than the first, and the third 791 meV lower. The closest fit to one threefold level has a split-off energy of 572 meV, with the reverse of the coupling's sign in p orbitals. That doesn't count as a value, since levels so far apart may be unrelated, and fit by chance.", "Without the coupling, the conduction edge isn't a threefold level that lies clear of the other bands, so it gets no split-off energy."]}, "run_times": {"this_property": ["r²SCAN+SOC single point with band energies (9 atoms, 75 k-points, with a search for the band edges over many further k-points): 9 s on 16 vCPUs (Intel Xeon)."]}}